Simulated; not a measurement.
{"formula": "PdAu4Zn3", "space_group": "I4/mmm", "property": "optical response and colour of a metal", "method": {"name": "r²SCAN", "program": "dft", "known_error": "In our tests on 21 metals, its reflectance near 633 nm missed the measured one by 4 percentage points in the median, but by 19 to 28 in copper, TiN and AuAl₂, and in an earlier test by 38 in VN."}, "notes": ["The spectrum is that of independent particles, without local fields or spin–orbit coupling. The free electrons' damping isn't calculated, but taken as 0.1 eV. The transitions between bands are smeared by 0.1 eV, and their lifetimes, which would smooth peaks and dips, are left out.", "A reflectance is a flat surface's at normal incidence, and the colour is that of its mirror reflection in daylight. They and ε are means over polarisations. The film is free-standing and has that mean ε, and the sunlight is AM1.5G. The sphere is far smaller than the wavelength, and a value for a range is a mean over photon energy.", "r²SCAN puts the filled d bands of Au too high, so any transitions from them begin too low, in a true metal by some tenths of an eV.", "The lowest plasmon is taken as the first energy at which ε₁ rises through zero with an ε₂ under 2, or under 5 if that zero is sharp."], "values": {"unscreened_plasma_energy_of_free_electrons_eV": 7.05, "least_unscreened_plasma_energy_over_polarisations_eV": 5.92, "polarisation_of_plasmon_and_onset": "across c", "lowest_plasmon_eV": null, "interband_onset_eV": null, "reflectance_percent": {"450 nm": 55, "550 nm": 64, "633 nm": 76, "650 nm": 77}, "permittivity_at_633_nm": {"ε1": -15, "ε2": 11}, "interband_ε2": {"0.5 eV": 46, "0.75 eV": 28, "1 eV": 45, "1.25 eV": 35, "1.5 eV": 18, "2 eV": 10, "3 eV": 9.5, "5 eV": 5.2}, "plasmonic_quality_−ε1/ε2_at_633_nm": 1.3, "colour_CIELAB": {"L*": 85, "a*": 5, "b*": 9, "C*": 10}, "sunlight_absorbed_by_an_opaque_piece_percent": 25, "daylight_through_a_10_nm_film_percent": 34, "width_of_hyperbolic_range_eV": 0.0, "absorption_of_a_small_sphere_in_water_um2_per_um3": {"400 to 700 nm": 22, "700 to 1350 nm": 2.4}, "mean_interband_ε2_from_800_to_2500_nm": 34}, "structure": {"cell": {"a": 4.04, "c": 15.435}, "sites": [["Pd", "2a", 0, 0, 0], ["Au", "8g", 0, 0.5, 0.1298], ["Zn", "2b", 0, 0, 0.5], ["Zn", "4e", 0, 0, 0.2467]], "relaxed_in": "r²SCAN", "starting_structure": "a calculated one from the Alexandria database"}, "ground_state": {"method": "r²SCAN", "program": "dft", "energy_above_hull_meV_per_atom": 32, "magnetic_order": "none"}, "notes_on_the_results": {"notes": ["The free electrons' plasma energy is 7.05 eV (7.6 across c and 5.9 along c). The plasmon is given for light polarised across c, where the crystal conducts best. That polarisation's ε₁ first rises through zero at 8.09 eV, but with an ε₂ of 3.3 that is too damped to count as a plasmon. With such a loss a zero counts only if its width is under a fifth of its energy, and this one's width is more than that energy. That polarisation has no plasmon up to 24 eV.", "Up to 8 eV, the mean ε₂ of the transitions between bands has a local peak of 45 at 1.0 eV. For light polarised across c, the ε₂ of the transitions between bands is already over 1 at 0.3 eV, the lowest energy that is looked at, so no onset is given.", "At 633 nm, depending on the polarisation, it reflects 77% across c and 74% along c, a contrast of 3 points.", "The absorption of a small sphere of it in water has no strong, clear peak between 0.5 and 5 eV, but rises to 88 μm² per μm³ by 5 eV. The sphere's plasmon needs ε₁ near −3.5 and a small ε₂.", "From 7.41 eV to 8 eV, the highest that is looked at, ε₁ is negative for one polarisation and positive for another. But to count as hyperbolic it has to be larger in size than ε₂ in both, and no such range is 0.05 eV wide. Within that stretch it comes nearest at 7.52 eV, where ε is −0.12 + 3.5i across c and 0.12 + 3.3i along c."]}, "run_times": {"this_property": ["r²SCAN single point with independent-particle optics (8 atoms, 512 k-points, 112 bands, k·p interpolation between the k-points): 76 s on 4 vCPUs (AMD EPYC)."]}}